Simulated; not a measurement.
{"formula": "Pb2ZnCoO6", "space_group": "R3", "property": "electric field gradients and quadrupole couplings", "method": {"name": "r²SCAN+U (U = 2.3 eV on Co)", "program": "dft", "known_error": "In our tests on 74 crystals, none a known magnet or with a U, 83 quadrupole couplings lay typically 10% from the measured ones, but small ones can be far off, and in four salts with nearly degenerate d orbitals Fe's Mössbauer splittings were mostly 1.6 to 3 times too large."}, "notes": ["The gradients are for atoms at rest. Vzz is the tensor's principal value of largest size. A coupling is the size of eQVzz/h, for the isotope's tabulated quadrupole moment Q (Stone, IAEA, INDC(NDS)-0833, 2021). A site's number counts its element's sites in the structure's order.", "Spin–orbit coupling is left out, which can move the gradients at and beside Pb. In our tests it moved some heavy elements' by next to nothing, and Bi's in Bi₂Se₃ by over half.", "We haven't compared a gradient at Pb1 and Pb2 with measurement, so the known error doesn't cover it.", "The gradients are those of the magnetic state, whose order, uneven filling of the orbitals or slight distortion can give a site a gradient or an asymmetry that the structure's symmetry forbids. Where it makes a site's atoms differ, the largest is given. An NQR line leaves out the hyperfine field of that order, which would split it.", "The remaining notes are on the crystal's structure and ground state.", "r²SCAN+U can choose the wrong magnetic order, or give one to a crystal that really has none."], "caution": "The crystal's structure or ground state is in some doubt; see the notes after the results.", "structure": {"cell": {"a": 5.437, "c": 14.295}, "sites": [["Pb", "3a", 0, 0, 0], ["Pb", "3a", 0, 0, 0.4977], ["Zn", "3a", 0, 0, 0.2184], ["Co", "3a", 0, 0, 0.7138], ["O", "9b", -0.0247, 0.6228, 0.4424], ["O", "9b", 0.0447, 0.3603, 0.2763]], "relaxed_in": "r²SCAN+U (U = 2.3 eV on Co)", "starting_structure": "a calculated one from the Alexandria database"}, "values": {"sites": {"Pb1": {"Vzz_1e21_V_per_m2": 11.6, "asymmetry": 0.01}, "Pb2": {"Vzz_1e21_V_per_m2": 13.6, "asymmetry": 0.01}, "Zn": {"Vzz_1e21_V_per_m2": 2.89, "asymmetry": 0.0, "isotope": "67Zn", "quadrupole_coupling_size_MHz": 8.53, "highest_NQR_line_MHz": 2.56}, "Co": {"Vzz_1e21_V_per_m2": 10.0, "asymmetry": 0.0, "Vzz_axis": "along c", "isotope": "59Co", "quadrupole_coupling_size_MHz": 102, "highest_NQR_line_MHz": 21.8}, "O1": {"Vzz_1e21_V_per_m2": 7.94, "asymmetry": 0.38, "isotope": "17O", "quadrupole_coupling_size_MHz": 4.91, "highest_NQR_line_MHz": 1.43}, "O2": {"Vzz_1e21_V_per_m2": 7.42, "asymmetry": 0.45, "isotope": "17O", "quadrupole_coupling_size_MHz": 4.59, "highest_NQR_line_MHz": 1.33}}}, "ground_state": {"method": "r²SCAN+U", "program": "dft", "energy_above_hull_meV_per_atom": 58, "magnetic_order": "antiferromagnetic", "kind_of_order_is_decided_in_this_method": false}, "notes_on_the_results": {"notes": ["By Löwdin's projections, Co's d orbitals hold 7.22 electrons, and dxy + dx²−y² − (dxz + dyz)/2 − dz² is +0.31, with z along the axis of Vzz. These counts move charge from anions to cations, so they compare only between sites with like neighbours, and to about 0.03 electron. A positive imbalance makes Vzz more positive, but uneven p orbitals, which aren't counted, often outweigh it.", "At Pb1, Pb2, Zn, O1 and O2, a coarser mesh of k-points may change the gradient by up to a quarter, or by 0.04 × 10²¹ V/m² where it is small.", "The remaining notes are on the crystal's structure and ground state.", "The magnetic order is undecided, since the lowest states are too close to rank with confidence.", "The electrons with a U may settle in several states, and this is the lowest that a search found in this cell.", "The crystal comes out as a metal with its U, which suits insulators: a U favours moments, and an order of charges or orbitals that would open a gap can be missed.", "Spin–orbit coupling takes the ground state's density of states at the Fermi level from 0.03 to 0.10 per eV per atom."]}, "run_times": {"this_property": ["r²SCAN+U single point with electric field gradients, 2 runs (20 atoms, spin-polarised): 9.1 min (768 k-points) and 13 min (350 k-points) on 16 vCPUs (Intel Xeon).", "r²SCAN+U single point (20 atoms, 350 k-points, spin-polarised): 5.6 min on 16 vCPUs (Intel Xeon).", "Together these used 7.4 vCPU-hours."]}}